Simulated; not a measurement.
{"formula": "LaPt2B", "space_group": "P6_222", "property": "Bader charges", "method": {"name": "r²SCAN, with Bader's analysis of the density", "program": "our DFT code", "known_error": "In our tests on over 100 crystals, our DFT code's and VASP's mean charges of an element differed by 0.01 e in the median, and by about 0.3 e at most, in perchlorates, where our DFT code's match a calculation with all the electrons."}, "notes": ["A Bader charge is not an oxidation state: in a salt it's usually smaller, and in an alloy it also counts how the atoms share the space.", "Our own script averages the atoms' charges, and gives any maximum of the density on a bond between two like atoms of a non-metal or metalloid to those atoms.", "Electrons between the atoms, as in an electride, count as an atom's unless the density has a maximum there.", "The values leave out spin–orbit coupling."], "values": {"mean_charges_e": {"La": 1.68, "Pt": -0.94, "B": 0.21}, "mean_basin_volumes_Å3": {"La": 19.3, "Pt": 22.1, "B": 7.5}}, "structure": {"cell": {"a": 5.553, "c": 7.978}, "sites": [["La", "3c", 0.5, 0, 0], ["Pt", "6i", 0.1544, 0.3088, 0], ["B", "3d", 0.5, 0, 0.5]], "relaxed_in": "r²SCAN", "starting_structure": "a measured one from the Crystallography Open Database"}, "ground_state": {"method": "r²SCAN", "program": "our DFT code", "energy_above_hull_meV_per_atom": 0, "magnetic_order": "none"}, "run_times": {"this_property": ["Our DFT code, r²SCAN single point with Bader charges (12 atoms, 567 k-points): 33 s on 4 vCPUs (AMD EPYC)."]}}